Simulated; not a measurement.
{"formula": "C12H12Cl2N4O4Pd", "space_group": "Cc", "property": "orbital make-up of the electronic states", "method": {"name": "r²SCAN+rVV10, with Löwdin's projections of the states", "program": "our DFT code", "known_error": "In our tests on 61 crystals, our DFT code and VASP agreed within 0.05 eV on a centre and 1 point on a share nine times in ten, but another choice of orbitals often changes a share by 10 to 60% of itself, and typically moves a centre by 0.1 eV, or by 0.3 for an early metal's d and 0.7 for a metal's p."}, "notes": ["Our DFT code projects the states on free atoms' orbitals, made orthogonal by Löwdin's method, and our own script averages over energy, so counts and shares are approximate.", "A shell's centre is the mean energy of the middle 80% of its filled states, over all its element's atoms, and its marks are the means around their 10% and 90% points. Its count includes its share of the bonds, so a formally empty shell has one too.", "What a shell has below the lowest energy that is counted, as in the 2s bands of N, O and F, is left out, so its count can be short.", "Energies are from the valence-band top, and states are counted down to −12 eV. A shell may have gaps between its marks, so its centre is a mean and needn't be a level. Weight in a distant band can pull a mark far out, and the centre too.", "The shares of the highest filled and the lowest empty state are means over any states that are degenerate with them. Those within 0.3 eV can differ, since a flatter band nearby can outweigh that state.", "The rest of the states lies in shells that aren't named, such as most elements' outer s, or in no orbital, as between the atoms. Most metals' empty p shells aren't projected on, so their neighbours' counts and shares take in part of that weight.", "The remaining notes are on the crystal's structure and ground state.", "In a crystal of molecules, the gap in r²SCAN+rVV10 was typically 35 to 45% narrower than by G₀W₀ in our tests."], "structure": {"cell": {"a": 5.486, "b": 25.628, "c": 10.981, "beta": 100.97}, "sites": [["Pd", "4a", -0.0016, 0.0617, 0.0014], ["C", "4a", 0.0192, 0.1975, 0.9406], ["C", "4a", 0.0446, 0.0784, 0.534], ["C", "4a", 0.0346, 0.1248, 0.4695], ["C", "4a", 0.0838, 0.2438, 0.0028], ["C", "4a", 0.1815, 0.3141, 0.553], ["C", "4a", 0.2076, 0.1338, 0.3946], ["C", "4a", 0.2286, 0.042, 0.5242], ["C", "4a", 0.2413, 0.2672, 0.613], ["C", "4a", 0.3221, 0.3318, 0.468], ["C", "4a", 0.3907, 0.0977, 0.3825], ["C", "4a", 0.4017, 0.0515, 0.4485], ["C", "4a", 0.4451, 0.2394, 0.589], ["O", "4a", 0.0517, 0.2164, 0.3497], ["O", "4a", 0.2189, 0.3281, 0.1519], ["O", "4a", 0.3424, 0.1894, 0.2566], ["O", "4a", 0.3852, 0.1761, 0.7291], ["N", "4a", 0.0197, 0.3072, 0.1608], ["N", "4a", 0.1989, 0.183, 0.3287], ["N", "4a", 0.237, 0.0055, 0.0919], ["N", "4a", 0.2677, 0.3812, 0.4099], ["H", "4a", 0.0436, 0.4772, 0.9419], ["H", "4a", 0.0283, 0.3371, 0.5728], ["H", "4a", 0.1232, 0.1835, 0.8726], ["H", "4a", 0.0869, 0.3923, 0.4068], ["H", "4a", 0.1359, 0.2527, 0.6796], ["H", "4a", 0.185, -0.0006, 0.1755], ["H", "4a", 0.2407, 0.2661, 0.9854], ["H", "4a", 0.2967, 0.3799, 0.3207], ["H", "4a", 0.4117, 0.0219, 0.1071], ["H", "4a", 0.4128, 0.4294, 0.0936], ["H", "4a", 0.3963, 0.3462, 0.9779], ["H", "4a", 0.5223, 0.106, 0.3231], ["Cl", "4a", 0.2206, 0.0664, 0.8441], ["Cl", "4a", 0.2814, 0.4428, 0.6623]], "relaxed_in": "r²SCAN+rVV10", "starting_structure": "a measured one from the Crystallography Open Database"}, "values": {"filled_shells": {"Pd 4d": {"electrons_per_atom": 8.8, "centre_eV": -1.34, "lower_mark_eV": -4.3, "upper_mark_eV": -0.1}, "C 2p": {"electrons_per_atom": 2.7, "centre_eV": -4.69, "lower_mark_eV": -9.3, "upper_mark_eV": -0.9}, "O 2p": {"electrons_per_atom": 4.4, "centre_eV": -3.44, "lower_mark_eV": -8.2, "upper_mark_eV": -1.2}, "N 2p": {"electrons_per_atom": 2.9, "centre_eV": -6.87, "lower_mark_eV": -8.5, "upper_mark_eV": -3.1}, "H 1s": {"electrons_per_atom": 0.6, "centre_eV": -6.05, "lower_mark_eV": -9.5, "upper_mark_eV": -3.2}, "Cl 3p": {"electrons_per_atom": 5.5, "centre_eV": -1.88, "lower_mark_eV": -3.7, "upper_mark_eV": -0.2}}, "shares_within_0.3_eV_of_the_valence_band_top_percent": {"Pd 4d": 54, "Cl 3p": 26, "C 2p": 10, "N 2p": 3, "O 2p": 2, "the rest": 5}, "shares_within_0.3_eV_of_the_conduction_band_bottom_percent": {"O 2p": 25, "C 2p": 24, "N 2p": 19, "Pd 4d": 18, "Cl 3p": 10, "the rest": 4}, "shares_of_the_highest_filled_state_percent": {"Pd 4d": 54, "Cl 3p": 43, "N 2p": 1, "C 2p": 1, "the rest": 1}, "shares_of_the_lowest_empty_state_percent": {"O 2p": 28, "C 2p": 27, "N 2p": 19, "Pd 4d": 14, "Cl 3p": 7, "the rest": 4}}, "ground_state": {"method": "r²SCAN+rVV10", "program": "our DFT code", "energy_above_hull_meV_per_atom": 378, "magnetic_order": "none"}, "notes_on_the_results": {"notes": ["The remaining notes are on the crystal's structure and ground state.", "Its volume ends 6% smaller than in the measured structure from which it began. The calculation leaves out thermal and zero-point expansion."]}, "run_times": {"this_property": ["Our DFT code, r²SCAN+rVV10 single point with density of states (70 atoms, 75 k-points, 726-point k-mesh for the density of states): 11 min on 16 vCPUs (AMD EPYC)."]}}